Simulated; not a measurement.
{"formula": "K2LaNpTe4", "space_group": "P2/m", "property": "Mössbauer parameters", "of": {"nucleus": "237Np"}, "method": {"name": "r²SCAN+rVV10", "program": "dft", "known_error": "In our tests its isomer shifts missed 6 measured ones by 6 mm/s on average, of a range of 92."}, "notes": ["The parameters are for atoms at rest. They are calculated with harder PAW data than usual. Velocities are for the γ ray of 59.54 keV. The coupling is eQVzz, for the ground level's tabulated quadrupole moment Q of +3886 mb (Stone, IAEA, INDC(NDS)-0833, 2021).", "The isomer shift is against NpAl₂, from the density at the nucleus by a straight line that is fitted to the measured shifts of 6 sites. So few sites, of which only one is in a metal, make the known error itself unsure. The one of Np(VI) was missed by 16 mm/s when it was left out of the fit. We haven't compared this nucleus's calculated couplings with measured ones.", "Spin–orbit coupling is left out, which can move the gradients at and beside Np and Te. In our tests it moved some heavy elements' by next to nothing, and Bi's in Bi₂Se₃ by over half.", "The gradients are those of the magnetic state, whose order, uneven filling of the orbitals or slight distortion can give a site a gradient or an asymmetry that the structure's symmetry forbids.", "The remaining notes are on the crystal's structure and ground state.", "A partly filled 5f shell has several states in r²SCAN, and a calculation can end in one that is up to 0.1 eV per atom above the lowest, with another gap and another ranking of the magnetic orders.", "The ground state's moments on neptunium are the spins alone, without the orbital moments that spin–orbit coupling brings. The real moments on neptunium, and their order, may be quite different, or they may vanish.", "Spin–orbit coupling, which is left out, splits the 5f bands of neptunium, and may change the band gap markedly.", "With moments on an open 5f shell, the gap in r²SCAN+rVV10 was typically one to two thirds of HSE06's in our tests, both without spin–orbit coupling, which may narrow them.", "r²SCAN+rVV10 can choose the wrong magnetic order, or give one to a crystal that really has none."], "caution": "The crystal's structure or ground state is in some doubt; see the notes after the results.", "structure": {"cell": {"a": 8.029, "b": 4.637, "c": 8.513, "beta": 108.33}, "sites": [["K", "1a", 0, 0, 0], ["K", "1e", 0.5, 0.5, 0], ["La", "1f", 0, 0.5, 0.5], ["Np", "1g", 0.5, 0, 0.5], ["Te", "2m", 0.2444, 0, 0.72], ["Te", "2n", 0.2654, 0.5, 0.2826]], "relaxed_in": "r²SCAN+rVV10", "starting_structure": "a calculated one from the Alexandria database"}, "values": {"sites": {"Np": {"isomer_shift_mm_per_s": 25, "quadrupole_coupling_mm_per_s": null}}}, "ground_state": {"method": "r²SCAN+rVV10", "program": "dft", "energy_above_hull_meV_per_atom": null, "magnetic_order": "ferromagnetic", "kind_of_order_is_decided_in_this_method": false}, "notes_on_the_results": {"notes": ["At Np the calculation gives a quadrupole coupling eQVzz of +6.84 mm/s, from Vzz = +3.50 at 46° to its shortest bond (to Te) and η = 0.77, with Vzz in 10²¹ V/m².", "No quadrupole coupling is given as a value, since the f shell may be partly filled, and this calculation can't be relied on for which of its orbitals are filled.", "No hyperfine field is given, since at Np it usually comes mostly from the 5f electrons' orbital moment, which needs spin–orbit coupling.", "The remaining notes are on the crystal's structure and ground state.", "The magnetic order is undecided, since the lowest states are too close to rank with confidence.", "The gap depends on the order: in r²SCAN+rVV10 and on the same k-points, another state, with opposed spins and no net moment, has a gap that is 0.18 eV wider.", "The f electrons can settle in several states here, and a plain start needn't reach the lowest. So after a first relaxation and search of the magnetic orders, the DFT code searched for it, on coarse settings and with no symmetry imposed. The r²SCAN+rVV10 structure and order were then found again, starting from that search's orbitals, which have less symmetry than the structure that is given, as the final ones may. A lower state may still exist, as in a larger cell. The crystal isn't compared with competing phases, since their orbitals weren't searched in that way. The ground state wasn't run with spin–orbit coupling."]}, "run_times": {"this_property": ["r²SCAN+rVV10 single point with electric field gradients (8 atoms, 128 k-points, spin-polarised, 800 eV cutoff): 4.5 min on 16 vCPUs (Intel Xeon)."]}}